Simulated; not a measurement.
{"formula": "Mg2SnSiAs4", "space_group": "I-4", "property": "self-trapping of a carrier as a small polaron", "of": {"carrier": "hole"}, "method": {"name": "r²SCAN+rVV10 supercell at one k-point, searched from several distortions in PBEsol, with the carrier's self-interaction avoided by taking its energy from an orbital of the distorted, neutral cell and its forces from a run with a twentieth of it", "program": "VASP 6.6.1, with our DFT code for the permittivities", "known_error": "In 34 cases in oxides and halides, of which only three were free holes, it agreed with measurement on whether a carrier traps itself."}, "notes": ["A starting distortion around a single atom was calculated for As, and for no other element.", "Only a few of the crystal's bonds and sites were distorted, so a trap elsewhere isn't ruled out.", "The values leave out spin–orbit coupling.", "The remaining notes are on the crystal's structure and ground state.", "The gap in r²SCAN+rVV10 is typically 20 to 30% too narrow, by our tests."], "values": {"trapping_energy_eV": 0.0}, "structure": {"cell": {"a": 5.979, "c": 11.294}, "sites": [["Mg", "2a", 0, 0, 0], ["Mg", "2c", 0, 0.5, 0.25], ["Sn", "2b", 0, 0, 0.5], ["Si", "2d", 0, 0.5, 0.75], ["As", "8g", 0.2297, 0.268, 0.8665]], "relaxed_in": "r²SCAN+rVV10", "starting_structure": "a calculated one from the Open Quantum Materials Database"}, "ground_state": {"method": "r²SCAN+rVV10", "program": "our DFT code", "energy_above_hull_meV_per_atom": 3, "magnetic_order": "none"}, "notes_on_the_results": {"notes": ["The supercell has 48 atoms, and its images lie 11.0 Å apart. In that cell, at one mean-value k-point, away from Γ, VASP relaxed one starting distortion with PBEsol, in which it never bound the hole, and then that one with r²SCAN+rVV10. In r²SCAN+rVV10, at that k-point, the undistorted cell's highest filled orbital is 87% on As and 7% on Sn, counting only what lies within spheres about the atoms.", "No self-trapped hole was found. From the likeliest starting structure it spread too far to count as localised in both functionals, even when the forces that it exerts on the atoms were artificially increased. So the trapping energy is given as 0. A large polaron, wider than the cell, isn't ruled out."]}, "run_times": {"this_property": ["Our DFT code, r²SCAN single point, 2 runs (8 atoms): 8 s (4×4×4 k-mesh) and 13 s (200 k-points) on 4 vCPUs (AMD EPYC).", "Our DFT code, r²SCAN single point with band energies, 2 runs (8 atoms, 4×4×4 k-mesh): 10 s (bands at 18 k-points) and 19 s (bands at 62 k-points) on 4 vCPUs (AMD EPYC).", "Our DFT code, r²SCAN DFPT Γ-point phonons, permittivity and Born charges with their ground state (8 atoms, 75 k-points, 7×7×7 k-mesh for the density and further k-points of its own for the field's response): 69 s on 16 vCPUs (AMD EPYC).", "pydefect, finite-size charge corrections: 2 s on 4 vCPUs (AMD EPYC)."]}}